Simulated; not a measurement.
{"formula": "K3NaIrO6", "space_group": "R-3c", "property": "refractive index and optical absorption", "method": {"name": "r²SCAN by independent particles, moved to HSE06's gap, without excitons, local fields, phonons or spin–orbit coupling", "program": "dft"}, "notes": ["The remaining notes are on the crystal's structure and ground state.", "The magnetic orders were compared without spin–orbit coupling, which is strong on Ir, and can change which is lowest.", "r²SCAN can choose the wrong magnetic order, or give one to a crystal that really has none."], "caution": "Some of these results are doubtful; see the notes after them.", "structure": {"cell": {"a": 10.155, "c": 11.671}, "sites": [["K", "18e", 0.354, 0, 0.25], ["Na", "6a", 0, 0, 0.25], ["Ir", "6b", 0, 0, 0], ["O", "36f", 0.0169, 0.1579, 0.4066]], "relaxed_in": "r²SCAN", "starting_structure": "a calculated one from the Open Quantum Materials Database"}, "values": {"refractive_index_at_589_nm": null, "onset_of_direct_absorption_at_1_per_μm_eV": null}, "ground_state": {"method": "r²SCAN", "program": "dft", "energy_above_hull_meV_per_atom": 23, "magnetic_order": "antiferromagnetic", "kind_of_order_is_decided_in_this_method": false}, "notes_on_the_results": {"notes": ["The unshifted direct gap is under 0.15 eV. The dipoles grow as one over that gap, and a shift doesn't shrink them, so the absorption near the edge can be far too high. So none of the figures in these notes is given as a value.", "Optical spectrum by independent particles, in the DFT code with r²SCAN, without excitons, local fields, phonons or spin–orbit coupling. Every transition is moved up by 1.24 eV, which makes the least direct gap 1.34 eV, as in HSE06. The band gap in HSE06 is 1.30 eV, and without phonons nothing is absorbed between the two.", "The transition across r²SCAN's least direct gap is forbidden or nearly so: its Kane energy 2|p|²/m is under 0.01 eV. No transition at that point up to 3.0 eV higher has a mean Kane energy of 1 eV.", "Averaged over polarisations, absorption reaches 1 per μm (10⁴ cm⁻¹) at 1.41 eV, which is 0.10 eV above the band gap of 1.30 eV, and 10 per μm at 1.46 eV. At 589 nm (2.10 eV) it is 27 per μm.", "The polarisations' onsets lie close together: their spread, from where one reaches 1 per μm to where all do, is 0.03 eV.", "Up to 8 eV, the mean ε₂, smoothed by 0.1 eV, has peaks of 3.3 at 1.5 eV, 3.0 at 2.1 eV, 12 at 3.4 eV and 3.7 at 4.7 eV.", "With the ions held, the mean permittivity is 5.56 in the static limit, for a long-wave index of 2.36 and a birefringence of 0.073. At 589 nm the mean refractive index is 3.38 (2.58 across c and 4.78 along c), with a birefringence of 2.258. That photon's energy lies above the direct gap, so the index there is the real part of a complex one, and can change fast with the wavelength. The mean index rises by 0.3482 from 656 to 486 nm, for an Abbe number of 6.4, which doesn't count, since the crystal absorbs at or near those wavelengths.", "Sunlight (AM1.5G) offers 35.8 mA/cm² above the band gap of 1.30 eV, of which a film 500 nm thick on a mirror, with no reflection at its front, absorbs 29.5. With only the radiative loss of a perfect absorber with that gap, the film's efficiency would be 27.2%.", "The shift exceeds the gap that it corrects, so the strength of the absorption near the edge is uncertain. In a magnet one shift for all transitions is crude, and those within an ion's own shell, which colour many such crystals, are missing. Its magnetic order, with its orbitals, has less symmetry than the given structure, and so adds to any difference between polarisations. Domains, or warmth, would average that part out. If p, d or f levels of Ir form a band edge, spin–orbit coupling mixes them, which can brighten a weak or forbidden transition, though not one that parity forbids.", "The order of its spins splits polarisations that the given structure makes alike, so the spread of the onsets is unsure, and the birefringence may owe something to that order.", "HSE06 can hold up moments and open a false gap in a compound of a 4d or 5d metal that is really a metal, as many ruthenates and molybdates are.", "The remaining notes are on the crystal's structure and ground state.", "The magnetic order is undecided, since the lowest states are too close to rank with confidence.", "In its magnetic order, a distortion shifts atoms by up to 0.01 Å, which is averaged out in the structure that is given.", "Without a U, the gap in r²SCAN of a compound with moments on an open d shell can be several times too narrow."], "on_the_method": {"known_error": "Our tests don't cover a spectrum that fails its checks."}}, "run_times": {"this_property": ["HSE06 single point with band energies (44 atoms, 12 k-points, bands at 6 k-points, spin-polarised): 20 min on 32 vCPUs (AMD EPYC).", "r²SCAN single point with independent-particle optics (44 atoms, 250 k-points, 341 bands, k·p interpolation between the k-points, spin-polarised): 8.7 min on 16 vCPUs (AMD EPYC).", "r²SCAN single point with independent-particle optics (44 atoms, 250 k-points, 1 k-point for the optics, 71 empty bands, spin-polarised): 11 min on 16 vCPUs (AMD EPYC).", "Together these used 16 vCPU-hours."]}}